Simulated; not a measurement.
{"formula": "In3AlAs4", "space_group": "P-43m", "property": "a dopant's or impurity's charge states, levels and formation energy", "of": {"defect": "Pt on Al's site"}, "series": ["Guests on Al's site in In3AlAs4 (P-43m)", "Pt on Al's site in different crystals"], "results": {"r²SCAN+rVV10": {"method": {"name": "r²SCAN+rVV10 supercell at one k-point, searched from several starting structures in PBEsol, corrected for its size, and set against HSE06's band edges, with the energies of the states that are stable or nearly so from a larger supercell of 96 atoms at four k-points", "program": "VASP 6.6.1 for the supercells and the alignment of the band edges, and our DFT code for the host's permittivities, gap in HSE06 and competing phases, with our own scripts for the search, the relaxations and the size correction", "known_error": "As it's run here, against 33 measured levels of 4d and 5d metals on a site (21 in Si or Ge), this method was 0.18 eV off on average, or 14% of the gap (35% at worst), and mostly too high, where guessing mid-gap is 26% off. Any that it didn't find in the gap (5) count as at its edge. That passed our mark. The tests of the method as it's run here weren't blind: the calculation, and our rules for which values count, were refined after results on those cases had been seen, though nothing was fitted to them. Formation energies were checked only for 8 interstitial 3d metals in Si, and were 0.43 eV (16%) from measured ones on average, and mostly too low.", "formation_energies": "They are VASP's, all raised by 0.05 eV, which is our DFT code's difference from it on single points at a charge of 0, each with its own elements. That is because VASP's PAW files here are lighter."}, "values": {"host_band_gap_in_HSE06_eV": 1.04, "stable_charges": [2, 1, 0, -1], "transition_levels": [{"charges": "+2/+1", "above_valence_band_eV": 0.13, "below_conduction_band_eV": 0.91}, {"charges": "+1/0", "above_valence_band_eV": 0.41, "below_conduction_band_eV": 0.63}, {"charges": "0/-1", "above_valence_band_eV": 0.89, "below_conduction_band_eV": 0.14}], "formation_energy_with_fermi_level_at_valence_band_top_eV": {"+3": 2.63, "+2": 2.26, "+1": 2.39, "0": 2.8, "-1": 3.69, "-2": 4.83, "-3": 6.42}, "formation_energy_with_fermi_level_in_mid_gap_eV": 2.8, "growth_for_these_energies": {"favours_the_defect": "most", "chemical_potentials_from_elements_at_0_K_eV": {"Pt": -1.24, "Al": -0.94}, "in_equilibrium_with": ["the phases into which the crystal would decompose, in its place", "solid PtAs₂ from the Materials Project", "solid AlAs from the Materials Project", "solid PtAl from the Materials Project"]}, "unpaired_electrons": {"+2": 1, "+1": null, "0": null, "-1": null}, "capture_of_a_carrier": {"check_of_the_relaxation_energy": {"method": "r²SCAN+rVV10 in VASP, on its own structures, corrected for each cell's size", "in_the_first_supercell_at_one_k_point_eV": 0.09, "in_96_atoms_with_four_k_points_eV": 0.08, "note": "With those four the defect's level is a partly filled band, which can hide a real Jahn–Teller distortion, so that cell's value may itself be too low."}, "charge_before": 1, "captures": "electron", "zero_phonon_line_eV": 0.63, "relaxation_energy_eV": 0.09, "mean_phonon_energy_meV": null, "huang_rhys_factor": null, "classical_barrier_to_nonradiative_capture_eV": null, "emission_peak_if_radiative_eV": 0.53, "emission_width_at_300_K_eV": 0.16}}, "bader_charges": {"method": "Bader's partition of r²SCAN+rVV10's density in our DFT code, on VASP's structures and spins, in units of e. They are usually much smaller than formal charges.", "by_the_cell's_charge": {"+2": {"guest": -0.31, "atom_that_it_replaces": 2.08, "nearest_neighbours": [{"element": "As", "count": 4, "mean_charge": -0.41, "in_the_perfect_crystal": -1.15}]}, "+1": {"guest": -0.32, "atom_that_it_replaces": 2.08, "nearest_neighbours": [{"element": "As", "count": 4, "mean_charge": -0.46, "in_the_perfect_crystal": -1.15}]}, "0": {"guest": -0.32, "atom_that_it_replaces": 2.08, "nearest_neighbours": [{"element": "As", "count": 4, "mean_charge": -0.52, "in_the_perfect_crystal": -1.15}]}, "−1": {"guest": -0.39, "atom_that_it_replaces": 2.08, "nearest_neighbours": [{"element": "As", "count": 4, "mean_charge": -0.55, "in_the_perfect_crystal": -1.15}]}}}, "second_code": {"method": "Our DFT code repeated the stable states in r²SCAN+rVV10 as single points on VASP's structures and spins, with its own PAW files and its own energies of the elements. It then searched each for a lower electronic state, with the spin free and the atoms held. The structures, the band edges, any change in a larger supercell and any hydrogen-like estimate are taken from the first calculation, so those aren't checked.", "levels_above_valence_band": {"(+2/+1)": {"VASP_eV": 0.13, "dft_eV": 0.14, "difference_as_percent_of_the_gap": 0.8}, "(+1/0)": {"VASP_eV": 0.41, "dft_eV": 0.41, "difference_as_percent_of_the_gap": 0.1}, "(0/−1)": {"VASP_eV": 0.89, "dft_eV": 0.9, "difference_as_percent_of_the_gap": 0.2}}, "formation_energy_from_the_elements_in_mid_gap": {"VASP_eV": 2.44, "dft_eV": 2.49, "difference_as_percent": 2.2}, "search_by_charge": {"+2": "It found no state more than 0.05 eV lower.", "+1": "It found no state more than 0.05 eV lower.", "0": "It found no state more than 0.05 eV lower.", "−1": "It found no state more than 0.05 eV lower."}}, "g0w0": {"method": "Our DFT code ran G₀W₀ from r²SCAN, without spin–orbit coupling, on the host's own cell, with a k-mesh of 3×3×3, and on the defect's closed shells, with the supercell's 48 sites and one k-point. A closed shell's quasiparticle gives the level with the atoms held, and our own code corrects that for the cell's size, taking its charge as a point. VASP's energy of the relaxation that follows is added where an electron leaves, and subtracted where one arrives. A level that takes several electrons at once is the mean of its steps. These levels weren't converged in the cell's size or checked against measurements, and a d or f level can depend strongly on the functional from which G₀W₀ starts.", "host's_gap_eV": 1.07, "levels": {"(+2/+1)": {"r²SCAN+rVV10's_level_as_percent_of_HSE06's_gap": 12, "G₀W₀'s_level_above_its_valence_band_eV": 0.21, "as_percent_of_its_gap": 20, "steps": [{"from_charge": 1, "to_charge": 2, "G₀W₀'s_level_with_the_atoms_held_eV": -0.14, "r²SCAN+rVV10's_relaxation_energy_eV": 0.15, "change_in_a_larger_supercell_eV": 0.2}]}, "(+1/0)": {"r²SCAN+rVV10's_level_as_percent_of_HSE06's_gap": 40, "G₀W₀'s_level_above_its_valence_band_eV": 0.42, "as_percent_of_its_gap": 40, "steps": [{"from_charge": 1, "to_charge": 0, "G₀W₀'s_level_with_the_atoms_held_eV": 0.38, "r²SCAN+rVV10's_relaxation_energy_eV": 0.09, "change_in_a_larger_supercell_eV": 0.14}]}, "(0/−1)": {"r²SCAN+rVV10's_level_as_percent_of_HSE06's_gap": 86, "G₀W₀'s_level_above_its_valence_band_eV": 0.9, "as_percent_of_its_gap": 85, "steps": [{"from_charge": -1, "to_charge": 0, "G₀W₀'s_level_with_the_atoms_held_eV": 0.55, "r²SCAN+rVV10's_relaxation_energy_eV": 0.18, "change_in_a_larger_supercell_eV": 0.17}]}}}}, "HSE06": {"method": {"name": "HSE06 supercell at one k-point, with the atoms relaxed from where r²SCAN+rVV10 left them after a search in PBEsol, and corrected for its size, with r²SCAN+rVV10's changes of energy in a larger supercell of 96 atoms at four k-points", "program": "Our DFT code, after the semilocal runs in VASP 6.6.1, with our own scripts for the search, the relaxations and the size correction", "known_error": "As it's run here, against 33 measured levels of 4d and 5d metals on a site (21 in Si or Ge), this method was 0.12 eV off on average, or 10% of the gap (32% at worst), and mostly too high, where guessing mid-gap is 26% off. Any that it didn't find in the gap (6) count as at its edge. That passed our mark. The tests of the method as it's run here weren't blind: the calculation, and our rules for which values count, were refined after results on those cases had been seen, though nothing was fitted to them."}, "values": {"host_band_gap_eV": 1.04, "stable_charges": [2, 1, 0, -1], "transition_levels": [{"charges": "+2/+1", "above_valence_band_eV": 0.01, "below_conduction_band_eV": 1.02}, {"charges": "+1/0", "above_valence_band_eV": 0.35, "below_conduction_band_eV": 0.69}, {"charges": "0/-1", "above_valence_band_eV": 0.85, "below_conduction_band_eV": 0.19}], "capture_of_a_carrier": {"check_of_the_relaxation_energy": {"method": "r²SCAN+rVV10 in VASP, on its own structures, corrected for each cell's size", "in_the_first_supercell_at_one_k_point_eV": 0.09, "in_96_atoms_with_four_k_points_eV": 0.08, "note": "With those four the defect's level is a partly filled band, which can hide a real Jahn–Teller distortion, so that cell's value may itself be too low."}, "charge_before": 1, "captures": "electron", "zero_phonon_line_eV": 0.69, "relaxation_energy_eV": 0.12, "mean_phonon_energy_meV": 21, "huang_rhys_factor": 5.4, "classical_barrier_to_nonradiative_capture_eV": 0.71, "emission_peak_if_radiative_eV": 0.57, "emission_width_at_300_K_eV": 0.19}}}, "DD-RSH-CAM": {"method": {"name": "DD-RSH-CAM supercell at one k-point, with the atoms relaxed from where r²SCAN+rVV10 left them after a search in PBEsol, and corrected for its size, with r²SCAN+rVV10's changes of energy in a larger supercell of 96 atoms at four k-points", "program": "Our DFT code, after the semilocal runs in VASP 6.6.1, with our own scripts for the search, the relaxations and the size correction", "known_error": "As it's run here, against 31 measured levels of 4d and 5d metals on a site (21 in Si or Ge), this method was 0.17 eV off on average, or 13% of the gap (32% at worst), and mostly too high, where guessing mid-gap is 25% off. Any that it didn't find in the gap (6) count as at its edge. That passed our mark. It gave no value for 2 more. The tests of the method as it's run here weren't blind: the calculation, and our rules for which values count, were refined after results on those cases had been seen, though nothing was fitted to them."}, "values": {"host_band_gap_eV": 1.15, "stable_charges": [2, 1, 0, -1], "transition_levels": [{"charges": "+2/+1", "above_valence_band_eV": 0.04, "below_conduction_band_eV": 1.12}, {"charges": "+1/0", "above_valence_band_eV": 0.37, "below_conduction_band_eV": 0.78}, {"charges": "0/-1", "above_valence_band_eV": 0.88, "below_conduction_band_eV": 0.28}], "capture_of_a_carrier": {"check_of_the_relaxation_energy": {"method": "r²SCAN+rVV10 in VASP, on its own structures, corrected for each cell's size", "in_the_first_supercell_at_one_k_point_eV": 0.09, "in_96_atoms_with_four_k_points_eV": 0.08, "note": "With those four the defect's level is a partly filled band, which can hide a real Jahn–Teller distortion, so that cell's value may itself be too low."}, "charge_before": 1, "captures": "electron", "zero_phonon_line_eV": 0.78, "relaxation_energy_eV": 0.12, "mean_phonon_energy_meV": 22, "huang_rhys_factor": 5.4, "classical_barrier_to_nonradiative_capture_eV": 0.96, "emission_peak_if_radiative_eV": 0.67, "emission_width_at_300_K_eV": 0.19}}}}, "agreement": "The functionals r²SCAN+rVV10, HSE06 and DD-RSH-CAM agree that this defect can turn positive (a donor level) or negative (an acceptor level), and that it is stable at a charge of +2, +1, 0 and −1. A level counts here however deep it is, and needn't dope the crystal. Of the levels that can be compared, (+2/+1) differs most: r²SCAN+rVV10, HSE06 and DD-RSH-CAM put it 12%, 1% and 3% of the way up their gaps, and differ by 11% of the gap. These results aren't independent: the hybrids start from r²SCAN+rVV10's structures and spins, or from each other's, and try no other charge, and r²SCAN+rVV10 takes HSE06's band edges.", "formation_energy_from_the_elements_in_mid_gap": {"about": "The guest comes from its element at 0 K, and any atom that it replaces returns to its own, so no compound limits their chemical potentials. The Fermi level is in the middle of HSE06's gap, and each method has its own lowest charge there. The elements have r²SCAN's structures and magnetic orders in each method, but for weak moments and moves worth under 0.05 eV, and any change that r²SCAN found in a larger supercell is added in each. Unless it's noted otherwise, the r²SCAN and rev-vdW-DF2 values are VASP's, shifted by our DFT code's difference from it on single points in r²SCAN. The HSE06 value comes from the same code and supercells as its levels, with no dispersion forces. The rev-vdW-DF2 value comes from single points in VASP on r²SCAN's structures and spins, at each charge within 0.5 eV of the lowest in r²SCAN. HSE06's and rev-vdW-DF2's formation energies haven't been checked against measurements. The charge in mid-gap is 0 in r²SCAN+rVV10, 0 in HSE06, +1 in rev-vdW-DF2. HSE06's value rests on elemental Pt, and a hybrid is poorly suited to a metal with partly filled d bands.", "r²SCAN+rVV10": {"program": "VASP, shifted towards our DFT code", "charge": 0, "energy_eV": 2.49}, "HSE06": {"program": "our DFT code", "charge": 0, "energy_eV": 2.31, "by_charge_with_fermi_level_at_valence_band_top_eV": {"+2": 1.95, "+1": 1.96, "0": 2.31, "−1": 3.15}}, "rev-vdW-DF2": {"program": "VASP, shifted towards our DFT code", "charge": 1, "energy_eV": 2.23}, "agreement": {"on_the_sign": "they agree", "spread_eV": 0.26, "spread_as_percent_of_the_mean_size": 11}}, "explaining_quantities": {"about": "These are for the first supercell, and the charges that came out stable, except those whose energy is only an estimate. Each functional relaxes from the last one's structure, and stops once it's predicted to gain under 8 meV more (16 in r²SCAN, after its first step), so distances may be a few hundredths of an Å off its own minimum, or still the last one's. One k-point can split bonds that should be equal, by as much as 6% for a soft centre in a narrow gap, and so a splitting of that size doesn't show a real distortion. A guest's move off its site may be false too. Orbitals are Kohn–Sham ones at the supercell's one k-point, which misses the band edges, and count from that functional's own valence-band top with no correction for the cell's charge, so they aren't transition levels. The nearest atoms needn't all be bonded.", "host_band_edges_on_r²SCAN+rVV10's_structure_with_the_mean_potentials_aligned": {"r²SCAN+rVV10": {"valence_band_top_eV": 0.0, "conduction_band_bottom_eV": 0.74}, "HSE06": {"valence_band_top_eV": -0.17, "conduction_band_bottom_eV": 0.87}}, "host_static_permittivity_in_r²SCAN_principal_values": [13.6, 13.6, 13.6], "r²SCAN+rVV10": {"moments_and_shares": "within VASP's atomic spheres", "nearest_atoms_of_the_replaced_atom_Å": {"As": [2.48, 2.48, 2.48, 2.48]}, "by_charge": {"+2": {"no_atom_moved_in_this_functional": true, "nearest_atoms_Å": {"As": [2.4, 2.4, 2.4, 2.41]}, "guest_off_its_site_Å": 0.08, "largest_move_of_a_host_atom_Å": 0.13, "the_cell's_moment_μB": 1, "moment_on_the_guest_μB": 0.21, "highest_filled_orbital": {"eV": -0.17, "percent_on_the_guest": 25}, "lowest_empty_orbital": {"eV": 0.09, "percent_on_the_guest": 31}}, "+1": {"is_settled": false, "no_atom_moved_in_this_functional": true, "nearest_atoms_Å": {"As": [2.4, 2.4, 2.43, 2.43]}, "guest_off_its_site_Å": 0.22, "largest_move_of_a_host_atom_Å": 0.21, "the_cell's_moment_μB": 0, "highest_filled_orbital": {"eV": -0.04, "percent_on_the_guest": 28}, "lowest_empty_orbital": {"eV": 0.25, "percent_on_the_guest": 34}}, "0": {"is_settled": false, "nearest_atoms_Å": {"As": [2.42, 2.42, 2.46, 2.46]}, "guest_off_its_site_Å": 0.2, "largest_move_of_a_host_atom_Å": 0.21, "the_cell's_moment_μB": 1, "moment_on_the_guest_μB": 0.3, "highest_filled_orbital": {"eV": 0.13, "percent_on_the_guest": 32}, "lowest_empty_orbital": {"eV": 0.52, "percent_on_the_guest": 41}}, "-1": {"is_settled": false, "nearest_atoms_Å": {"As": [2.43, 2.43, 2.43, 2.44]}, "guest_off_its_site_Å": 0.04, "largest_move_of_a_host_atom_Å": 0.22, "the_cell's_moment_μB": 0, "highest_filled_orbital": {"eV": 0.34, "percent_on_the_guest": 39}, "lowest_empty_orbital": {"eV": 0.87, "percent_on_the_guest": 41}}}}, "HSE06": {"moments_and_shares": "Hirshfeld's and Voronoi's, in our DFT code", "nearest_atoms_of_the_replaced_atom_Å": {"As": [2.48, 2.48, 2.48, 2.48]}, "by_charge": {"+2": {"nearest_atoms_Å": {"As": [2.41, 2.41, 2.42, 2.42]}, "guest_off_its_site_Å": 0.09, "largest_move_of_a_host_atom_Å": 0.12, "the_cell's_moment_μB": 1, "moment_on_the_guest_μB": 0.24, "highest_filled_orbital": {"eV": -0.25, "percent_on_the_guest": 14}, "lowest_empty_orbital": {"eV": 0.36, "percent_on_the_guest": 21}}, "+1": {"nearest_atoms_Å": {"As": [2.41, 2.41, 2.44, 2.44]}, "guest_off_its_site_Å": 0.23, "largest_move_of_a_host_atom_Å": 0.22, "the_cell's_moment_μB": 0, "highest_filled_orbital": {"eV": -0.15, "percent_on_the_guest": 15}, "lowest_empty_orbital": {"eV": 0.56, "percent_on_the_guest": 24}}, "0": {"no_atom_moved_in_this_functional": true, "nearest_atoms_Å": {"As": [2.42, 2.42, 2.46, 2.46]}, "guest_off_its_site_Å": 0.2, "largest_move_of_a_host_atom_Å": 0.21, "the_cell's_moment_μB": 1, "moment_on_the_guest_μB": 0.34, "highest_filled_orbital": {"eV": 0.06, "percent_on_the_guest": 19}, "lowest_empty_orbital": {"eV": 0.85, "percent_on_the_guest": 29}}, "-1": {"no_atom_moved_in_this_functional": true, "nearest_atoms_Å": {"As": [2.43, 2.43, 2.43, 2.44]}, "guest_off_its_site_Å": 0.04, "largest_move_of_a_host_atom_Å": 0.22, "the_cell's_moment_μB": 0, "highest_filled_orbital": {"eV": 0.25, "percent_on_the_guest": 24}, "lowest_empty_orbital": {"eV": 1.27, "percent_on_the_guest": 28}}}}, "DD-RSH-CAM": {"moments_and_shares": "Hirshfeld's and Voronoi's, in our DFT code", "nearest_atoms_of_the_replaced_atom_Å": {"As": [2.48, 2.48, 2.48, 2.48]}, "by_charge": {"+2": {"nearest_atoms_Å": {"As": [2.41, 2.41, 2.41, 2.41]}, "guest_off_its_site_Å": 0.09, "largest_move_of_a_host_atom_Å": 0.13, "the_cell's_moment_μB": 1, "moment_on_the_guest_μB": 0.24, "highest_filled_orbital": {"eV": -0.26, "percent_on_the_guest": 13}, "lowest_empty_orbital": {"eV": 0.43, "percent_on_the_guest": 20}}, "+1": {"nearest_atoms_Å": {"As": [2.41, 2.41, 2.43, 2.43]}, "guest_off_its_site_Å": 0.24, "largest_move_of_a_host_atom_Å": 0.23, "the_cell's_moment_μB": 0, "highest_filled_orbital": {"eV": -0.17, "percent_on_the_guest": 13}, "lowest_empty_orbital": {"eV": 0.64, "percent_on_the_guest": 22}}, "0": {"nearest_atoms_Å": {"As": [2.42, 2.42, 2.46, 2.46]}, "guest_off_its_site_Å": 0.23, "largest_move_of_a_host_atom_Å": 0.23, "the_cell's_moment_μB": 1, "moment_on_the_guest_μB": 0.35, "highest_filled_orbital": {"eV": 0.04, "percent_on_the_guest": 17}, "lowest_empty_orbital": {"eV": 0.95, "percent_on_the_guest": 28}}, "-1": {"no_atom_moved_in_this_functional": true, "nearest_atoms_Å": {"As": [2.43, 2.43, 2.43, 2.44]}, "guest_off_its_site_Å": 0.04, "largest_move_of_a_host_atom_Å": 0.22, "the_cell's_moment_μB": 0, "highest_filled_orbital": {"eV": 0.23, "percent_on_the_guest": 21}, "lowest_empty_orbital": {"eV": 1.35, "percent_on_the_guest": 27}}}}}, "structure": {"host": {"relaxed_in": "r²SCAN+rVV10", "relaxed_by": "our DFT code", "cell": {"a": 5.973}, "sites": [["In", "3c", 0, 0.5, 0.5], ["Al", "1a", 0, 0, 0], ["As", "4e", 0.2392, 0.2392, 0.2392]], "starting_structure": "an ordered model of a disordered alloy, made by putting other elements into a structure from the Materials Project or the Crystallography Open Database and relaxing it with the learned potential PET-OMat"}, "defect_in_r²SCAN+rVV10": {"supercell_vectors_Å": [[-5.973, -5.973, 5.973], [-5.973, 5.973, 5.973], [-5.973, 0.0, -11.945]], "the_16_nearest_atoms_from_the_guest_by_charge_Å": {"+2": [["As", 1.48, -1.24, -1.43], ["As", -1.48, -1.23, 1.44], ["As", -1.4, 1.41, -1.36], ["As", 1.41, 1.41, 1.36], ["In", 0.04, -2.85, 2.95], ["In", -0.03, -2.86, -2.96], ["In", -3.0, -2.88, -0.02], ["In", 3.01, -2.88, 0.02], ["In", 0.0, 3.02, 2.96], ["In", 0.02, 3.03, -2.97], ["In", -3.02, 0.04, -3.0], ["In", 3.03, 0.03, 3.01], ["In", -3.0, 3.04, 0.03], ["In", 3.02, 3.04, -0.03], ["In", -3.07, 0.11, 3.07], ["In", 3.07, 0.1, -3.06]], "+1, not settled": [["As", 1.55, -1.07, -1.48], ["As", -1.55, -1.05, 1.5], ["As", 1.37, 1.49, 1.34], ["As", -1.39, 1.5, -1.31], ["In", -0.02, -2.69, -2.93], ["In", 0.01, -2.68, 2.95], ["In", 2.99, -2.73, 0.01], ["In", -3.0, -2.72, 0.02], ["In", -3.02, 0.17, -2.97], ["In", 3.0, 0.17, 3.0], ["In", 0.0, 3.11, -2.93], ["In", 0.0, 3.11, 2.95], ["In", 2.98, 3.13, -0.01], ["In", -3.0, 3.14, 0.03], ["In", 3.12, 0.21, -3.11], ["In", -3.13, 0.22, 3.12]], "0, not settled": [["As", 1.53, -1.09, -1.51], ["As", -1.54, -1.08, 1.52], ["As", 1.41, 1.45, 1.4], ["As", -1.42, 1.45, -1.39], ["In", 0.0, -2.7, -2.96], ["In", 0.0, -2.7, 2.96], ["In", -2.98, -2.7, 0.02], ["In", 2.99, -2.71, 0.0], ["In", -0.02, 3.08, -2.94], ["In", 0.01, 3.08, 2.95], ["In", 2.96, 3.08, 0.0], ["In", -2.97, 3.08, 0.01], ["In", -3.04, 0.18, -3.02], ["In", 3.03, 0.18, 3.03], ["In", 3.12, 0.18, -3.1], ["In", -3.13, 0.19, 3.11]], "-1, not settled": [["As", -1.49, 1.19, -1.51], ["As", 1.49, 1.19, 1.51], ["As", -1.47, -1.27, 1.47], ["As", 1.47, -1.28, -1.47], ["In", 2.95, 2.8, 0.02], ["In", -2.95, 2.81, -0.03], ["In", -0.02, 2.81, -2.96], ["In", 0.03, 2.82, 2.96], ["In", -2.94, -2.9, 0.03], ["In", 2.95, -2.91, -0.03], ["In", -0.03, -2.92, 2.95], ["In", 0.03, -2.92, -2.96], ["In", 3.12, -0.11, -3.08], ["In", -3.12, -0.1, 3.08], ["In", -3.08, -0.06, -3.12], ["In", 3.09, -0.06, 3.11]]}}}, "notes": {"on all the methods": ["Charges from +3 to −3 were calculated, in a supercell of 48 atoms whose images lie 10.3 Å apart. There, at one mean-value k-point, away from Γ, VASP relaxed 74 defect structures with PBEsol, and then, with r²SCAN+rVV10, the best at each charge that the defect held. A relaxation stops, often at its first step in the second functional, once it is predicted to gain under 4 meV more in the first or 8 meV in the second (16 after its first step), and that gain is counted. One that runs out of steps may have up to 50 meV left. The size correction (after Kumagai and Oba) uses a static permittivity of 13.6. Of the structures in PBEsol, 48 began from random distortions, at charges of +3, +2, +1, 0, −1 and −2. Where PBEsol left other forms near the best there, the lowest few were relaxed in r²SCAN+rVV10 too. That stage found no clearly lower state that is counted.", "Only the nearest neighbours are listed, so longer bonds may be left out.", "Every value leaves out spin–orbit coupling, which in r²SCAN+rVV10 narrows the host's gap by 0.10 eV (14%). It is strong in the 5d shell of Pt, so any level or spin that involves that shell is less sure.", "The host was relaxed with its symmetry kept. On a coarser k-mesh that both codes took, VASP's gap with the supercell's PAW files differs from our DFT code's in HSE06 by −0.013 eV (−1.3%), and in DD-RSH-CAM by −0.074 eV (−6.4%). The conduction-band bottom is set by our DFT code's gap, so depths below it from VASP's cells would change by as much against VASP's own.", "DD-RSH-CAM's share of exact exchange comes from the electronic permittivity in r²SCAN, and wasn't made self-consistent. Fitted to the screening in the random-phase approximation on r²SCAN's bands, its inverse range is 1.17 Å⁻¹.", "The search can still miss a lower structure. In 91 settled defects of a random sample, twelve further random starting structures at each charge that they held lowered the least energy at some Fermi level by over 0.1 eV in 11, in r²SCAN's first supercell. The median of those falls was 0.4 eV (17% of the gap), and the largest 1.9 eV. Counting unstable charges too, 27 of 424 states fell by over 0.1 eV. This record's values include no such further random structures.", "To scale any error here, 0.1 eV is 9.6% of this crystal's gap in HSE06. The tests and other runs of ours that the methods' notes cite mostly used earlier builds of the programs."], "on r²SCAN+rVV10": ["Aligned by the mean electrostatic potential, HSE06's valence-band top lies 0.17 eV below r²SCAN+rVV10's, and its conduction-band bottom 0.13 eV above r²SCAN+rVV10's, whose gap is 0.74 eV with the supercell's settings. Unless it is said below, a deep level stays put while those edges move, so its depth changes by that edge's shift.", "With r²SCAN+rVV10, VASP also relaxed the states that are stable or nearly so in a larger supercell, of 96 atoms whose images lie 14.6 Å apart, and corrected them likewise. That changed their energies by −0.43 eV at +2, −0.23 eV at +1, −0.09 eV at 0, +0.09 eV at −1 and +0.02 eV at −2. In that cell they and the perfect crystal were last relaxed with four k-points in place of one, which by itself changed their energies by up to 0.12 eV. The results include those changes, while the structures and the relaxation that follows a capture are the first cell's. Any other charge takes the change of the nearest one that was repeated. Counting from the valence-band top, the first cell alone gave (+1/0) at 0.27 eV; (0/−1) at 0.72 eV. A still larger cell might move (+2/+1), (+1/0) and (0/−1) by up to as much again, either way.", "At a charge of +1, it has 4 As at 2.40 to 2.43 Å, where Al had 4 As at 2.47 Å. At a charge of 0, with one unpaired electron and 45% of the atoms' spin on one Pt, it has 4 As at 2.42 to 2.46 Å, where Al had 4 As at 2.47 Å. At a charge of +2, with one unpaired electron and 34% of the atoms' spin on one Pt, it has 4 As at 2.40 Å, where Al had 4 As at 2.47 Å. At a charge of −1, it has 4 As at 2.43 Å, where Al had 4 As at 2.47 Å.", "These energies put the crystal 8 meV per atom above its competing phases of other formulas, which is within the functional's error, so it is taken as level with them, which narrows the chemical potentials' range or fixes them.", "At a charge of +1 the defect can capture an electron from the conduction-band bottom, which frees 0.63 eV. The atoms then move, by 2.0 amu^½ Å in mass-weighted distance, and give 0.09 eV to phonons, so the emission peaks at 0.53 eV. Of that relaxation, 0.02 eV is the correction for the cell's size, mostly for the ions' polarisation beyond it. The motion and its forces are only those within the cell. They relax too little within the cell for the phonons' energy to be told from noise, but by a classical estimate the band is 0.16 eV wide at half its height at 300 K. As it came, that energy is 23 meV, for a Huang–Rhys factor of 4.0, which is only for information. The two states' parabolas cross 0.77 eV up, which is the classical barrier to capture without light. Any error in HSE06's gap passes into these energies. This isn't the light of a transition within Pt's own d or f shells, which wasn't calculated. With so little relaxation the barrier can't be told from noise either. In our tests of an earlier version of this method in GaN, emission peaks were 0.15 to 0.9 eV too low, or 4 to 26% of its gap.", "Where Pt has a partly filled d or f shell, its levels are less sure, since r²SCAN misplaces such a shell. The spin isn't settled, since in the first supercell, with two unpaired electrons the charge of +1 lies only about 0.04 eV higher than with none; and with three unpaired electrons the charge of 0 lies only about 0.04 eV higher than with one; and with two unpaired electrons the charge of −1 lies only about 0.02 eV higher than with none. That near the valence-band top, and at so high a charge, (+2/+1) may not lie in the gap at all, given the error of the correction for the cell's size. No sure result came of the search for a distortion that traps an electron at a charge of +1, so a lower state at a charge of 0 may have been missed.", "At a charge of +3, where it isn't stable, the last carriers may be the band's own, which only so small a cell holds near the defect. The level (+2/+1) lies inside r²SCAN's own valence band, and would leave the gap if it moved with that edge to HSE06's.", "The chemical potentials rest on energies at 0 K in r²SCAN+rVV10, by our DFT code, of the elements, the host and any competing phases, each relaxed within its symmetry and searched for lower magnetic states in small cells. Those phases were picked from lists of known and predicted crystals by earlier calculations and learned potentials' estimates, so one may have been missed. Unmeasured cells that seem to be only the host with a little of the guest weren't counted."], "on HSE06": ["Our DFT code then relaxed the perfect cell and ten of the defect's structures in HSE06, on the same lattice but without dispersion forces. The perfect cell's atoms hardly moved. The valence-band top and the gap of 1.04 eV are HSE06's by our DFT code for the crystal's own cell, whose atoms were relaxed likewise, but on a k-mesh and with its symmetry kept. That hardly changed the gap.", "At each structure's end our DFT code searched for a lower electronic state, with the net spin free. The atoms were held in that search, so it can miss a state that is lower only once they have moved. For the states that count it found none more than 0.03 eV lower.", "With r²SCAN+rVV10, VASP also relaxed the states that are stable or nearly so in a larger supercell, of 96 atoms whose images lie 14.6 Å apart, and corrected them likewise. That changed their energies by −0.43 eV at +2, −0.23 eV at +1, −0.09 eV at 0, +0.09 eV at −1 and +0.02 eV at −2. In that cell they and the perfect crystal were last relaxed with four k-points in place of one, which by itself changed their energies by up to 0.12 eV. HSE06 wasn't run in that cell, and its energies at those charges are given the same changes. A still larger cell might move a level by up to as much again, either way. Any other charge takes the change of the nearest one that was repeated.", "As the Fermi level rises through the gap, the defect's charge goes from +2 to +1, then 0, then −1. (+2/+1) lies 0.01 eV above the valence-band top and 1.02 eV below the conduction-band bottom. (+1/0) lies 0.35 eV above the valence-band top and 0.69 eV below the conduction-band bottom. (0/−1) lies 0.85 eV above the valence-band top and 0.19 eV below the conduction-band bottom.", "Counting from the valence-band top, the study from r²SCAN+rVV10's energies, in the same gap, has (+2/+1) at 0.13 eV; (+1/0) at 0.41 eV; (0/−1) at 0.89 eV.", "At a charge of +1, it has 4 As at 2.41 to 2.44 Å, where Al had 4 As at 2.47 Å. At a charge of +2, with one unpaired electron and 50% of the atoms' spin on one Pt and two As, it has 4 As at 2.42 Å, where Al had 4 As at 2.47 Å. At a charge of 0, with one unpaired electron and 34% of the atoms' spin on one Pt, it has 4 As at 2.42 to 2.46 Å, where Al had 4 As at 2.47 Å. At a charge of −1, it has 4 As at 2.43 Å, where Al had 4 As at 2.47 Å.", "The defect's own relaxation in HSE06 gained 0.02 eV at +3, 0.01 eV at +2, 0.01 eV at +1, 0.00 eV at 0, 0.00 eV at −1, 0.00 eV at −2 and 0.00 eV at −3.", "At a charge of +1 the defect can capture an electron from the conduction-band bottom, which frees 0.69 eV. The atoms then move, by 2.4 amu^½ Å in mass-weighted distance, and give 0.12 eV to phonons, so the emission peaks at 0.57 eV. Of that relaxation, 0.03 eV is the correction for the cell's size, mostly for the ions' polarisation beyond it. The motion and its forces are only those within the cell. By the forces that set off that motion, the phonons' mean energy is 21 meV, and so the Huang–Rhys factor is 5.4. That makes the band 0.12 eV wide at half its height in the cold, and 0.19 eV at 300 K. The two states' parabolas cross 0.71 eV up, which is the classical barrier to capture without light. Any error in HSE06's gap passes into these energies. Stiff modes rule the phonons' mean energy, so the Huang–Rhys factor is a lower bound. This isn't the light of a transition within Pt's own d or f shells, which wasn't calculated. This hybrid's light, as it's calculated here, wasn't checked against measurement.", "Where Pt has a partly filled d or f shell, its levels are less sure, since its starting structures and spins come from semilocal functionals, and a hybrid too can misplace such a shell. That near the valence-band top, and at so high a charge, (+2/+1) may not lie in the gap at all, given the error of the correction for the cell's size. No sure result came of the search for a distortion that traps an electron at a charge of +1, so a lower state at a charge of 0 may have been missed."], "on DD-RSH-CAM": ["Our DFT code then relaxed the perfect cell and ten of the defect's structures in DD-RSH-CAM, on the same lattice but without dispersion forces. The perfect cell's atoms hardly moved. The valence-band top and the gap of 1.15 eV are DD-RSH-CAM's by our DFT code for the crystal's own cell, whose atoms were relaxed likewise, but on a k-mesh and with its symmetry kept. That hardly changed the gap. DD-RSH-CAM's share of exact exchange falls from 100% at short range to 9% at long range, which is the inverse of the crystal's electronic permittivity, and is half way between at 0.4 Å.", "At each structure's end our DFT code searched for a lower electronic state, with the net spin free. The atoms were held in that search, so it can miss a state that is lower only once they have moved. For the states that count it found none more than 0.03 eV lower.", "With r²SCAN+rVV10, VASP also relaxed the states that are stable or nearly so in a larger supercell, of 96 atoms whose images lie 14.6 Å apart, and corrected them likewise. That changed their energies by −0.43 eV at +2, −0.23 eV at +1, −0.09 eV at 0, +0.09 eV at −1 and +0.02 eV at −2. In that cell they and the perfect crystal were last relaxed with four k-points in place of one, which by itself changed their energies by up to 0.12 eV. DD-RSH-CAM wasn't run in that cell, and its energies at those charges are given the same changes. A still larger cell might move a level by up to as much again, either way. Any other charge takes the change of the nearest one that was repeated.", "As the Fermi level rises through the gap, the defect's charge goes from +2 to +1, then 0, then −1. (+2/+1) lies 0.04 eV above the valence-band top and 1.12 eV below the conduction-band bottom. (+1/0) lies 0.37 eV above the valence-band top and 0.78 eV below the conduction-band bottom. (0/−1) lies 0.88 eV above the valence-band top and 0.28 eV below the conduction-band bottom.", "Counting from the valence-band top, the study from r²SCAN+rVV10's energies, in HSE06's gap of 1.0 eV, has (+2/+1) at 0.13 eV; (+1/0) at 0.41 eV; (0/−1) at 0.89 eV. That puts (+2/+1) 0.91 eV, (+1/0) 0.63 eV and (0/−1) 0.14 eV below HSE06's conduction-band bottom.", "At a charge of +1, it has 4 As at 2.41 to 2.43 Å, where Al had 4 As at 2.47 Å. At a charge of +2, with one unpaired electron and 50% of the atoms' spin on one Pt and two As, it has 4 As at 2.41 Å, where Al had 4 As at 2.47 Å. At a charge of 0, with one unpaired electron and 35% of the atoms' spin on one Pt, it has 4 As at 2.42 to 2.46 Å, where Al had 4 As at 2.47 Å. At a charge of −1, it has 4 As at 2.43 Å, where Al had 4 As at 2.47 Å.", "The defect's own relaxation in DD-RSH-CAM gained 0.01 eV at +3, 0.01 eV at +2, 0.01 eV at +1, 0.01 eV at 0, 0.00 eV at −1, 0.00 eV at −2 and 0.00 eV at −3.", "At a charge of +1 the defect can capture an electron from the conduction-band bottom, which frees 0.78 eV. The atoms then move, by 2.3 amu^½ Å in mass-weighted distance, and give 0.12 eV to phonons, so the emission peaks at 0.67 eV. Of that relaxation, 0.02 eV is the correction for the cell's size, mostly for the ions' polarisation beyond it. The motion and its forces are only those within the cell. By the forces that set off that motion, the phonons' mean energy is 22 meV, and so the Huang–Rhys factor is 5.4. That makes the band 0.12 eV wide at half its height in the cold, and 0.19 eV at 300 K. The two states' parabolas cross 0.96 eV up, which is the classical barrier to capture without light. Any error in DD-RSH-CAM's gap passes into these energies. Stiff modes rule the phonons' mean energy, so the Huang–Rhys factor is a lower bound. This isn't the light of a transition within Pt's own d or f shells, which wasn't calculated. This hybrid's light, as it's calculated here, wasn't checked against measurement.", "Where Pt has a partly filled d or f shell, its levels are less sure, since its starting structures and spins come from semilocal functionals, and a hybrid too can misplace such a shell. That near the valence-band top, and at so high a charge, (+2/+1) may not lie in the gap at all, given the error of the correction for the cell's size. No sure result came of the search for a distortion that traps an electron at a charge of +1, so a lower state at a charge of 0 may have been missed."]}, "run_times": ["HSE06 single point, with a search for lower states, in our DFT code, 2 runs (48 atoms): 197 to 437 s each on 8 vCPUs (AMD EPYC, Intel Xeon).", "HSE06 relaxation, with a search for lower states, in our DFT code, 11 runs (48 atoms): 168 to 886 s each on 8 vCPUs (AMD EPYC, Intel Xeon).", "HSE06 band edges of the host in our DFT code, 2 runs (8 atoms): 11 to 29 s each on 16 vCPUs (AMD EPYC, Intel Xeon).", "HSE06 relaxation of the host's own cell in our DFT code (8 atoms): 22 s on 8 vCPUs (Intel Xeon).", "DD-RSH-CAM single point, with a search for lower states, in our DFT code, 2 runs (48 atoms): 288 to 386 s each on 8 vCPUs (AMD EPYC, Intel Xeon).", "DD-RSH-CAM relaxation, with a search for lower states, in our DFT code, 11 runs (48 atoms): 207 to 1,222 s each on 8 vCPUs (AMD EPYC, Intel Xeon).", "DD-RSH-CAM band edges of the host in our DFT code, 2 runs (8 atoms): 16 to 19 s each on 16 vCPUs (AMD EPYC, Intel Xeon).", "DD-RSH-CAM relaxation of the host's own cell in our DFT code (8 atoms): 57 s on 8 vCPUs (Intel Xeon).", "HSE06 single point of a reference in our DFT code, 2 runs (1 atoms): 9 s each on 8 vCPUs (AMD EPYC).", "r²SCAN+rVV10 single point, with a search for lower states, in our DFT code, 5 runs (48 atoms): 115 to 182 s each on 8 vCPUs (AMD EPYC, Intel Xeon).", "r²SCAN+rVV10 single point of a reference in our DFT code, 2 runs (1 atoms): 4 to 13 s each on 8 vCPUs (AMD EPYC, Intel Xeon).", "G₀W₀ of the host in our DFT code (8 atoms): 11 s on 16 vCPUs (AMD EPYC).", "G₀W₀ of a doped supercell in our DFT code, 2 runs (48 atoms): 144 to 323 s each on 16 vCPUs (Intel Xeon)."]}